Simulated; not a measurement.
{"formula": "BaNd2FeS5", "space_group": "I4/mcm", "property": "electric field gradients and quadrupole couplings", "method": {"name": "r²SCAN", "program": "our DFT code", "known_error": "In our tests on 74 crystals, none a known magnet or with a U, 83 quadrupole couplings lay typically 10% from the measured ones, but small ones can be far off, and in four salts with nearly degenerate d orbitals Fe's Mössbauer splittings were mostly 1.6 to 3 times too large."}, "notes": ["The gradients are for atoms at rest. Vzz is the tensor's principal value of largest size. A coupling is the size of eQVzz/h, for the isotope's tabulated quadrupole moment Q (Stone, IAEA, INDC(NDS)-0833, 2021). A site's number counts its element's sites in the structure's order.", "The gradients are those of the magnetic state, whose order, uneven filling of the orbitals or slight distortion can give a site a gradient or an asymmetry that the structure's symmetry forbids. Where it makes a site's atoms differ, the largest is given. An NQR line leaves out the hyperfine field of that order, which would split it.", "Any hyperfine field from the 4f moments of Nd is left out.", "The remaining notes are on the crystal's structure and ground state.", "Nd is calculated as trivalent, with its 4f electrons held in the core, so their moment and levels are left out. Its PAW file is pslibrary's, regenerated with an added f projector that was set by agreement with VASP.", "r²SCAN can choose the wrong magnetic order, or give one to a crystal that really has none."], "caution": "The crystal's structure or ground state is in some doubt; see the notes after the results.", "values": {"sites": {"Ba": {"Vzz_1e21_V_per_m2": -3.97, "asymmetry": 0.0, "isotope": "137Ba", "quadrupole_coupling_size_MHz": 22.7, "highest_NQR_line_MHz": 11.3}, "Nd": {"Vzz_1e21_V_per_m2": null}, "Fe": {"Vzz_1e21_V_per_m2": -4.46, "asymmetry": 0.0}, "S1": {"Vzz_1e21_V_per_m2": -3.09, "asymmetry": 0.02, "Vzz_axis": "along c", "isotope": "33S", "quadrupole_coupling_size_MHz": 5.18, "highest_NQR_line_MHz": 2.59}, "S2": {"Vzz_1e21_V_per_m2": 1.84, "asymmetry": 0.16, "Vzz_axis": "along c", "isotope": "33S", "quadrupole_coupling_size_MHz": 3.09, "highest_NQR_line_MHz": 1.55}}}, "structure": {"cell": {"a": 7.89, "c": 13.5}, "sites": [["Ba", "4a", 0, 0, 0.25], ["Nd", "8h", 0.1619, 0.6619, 0], ["Fe", "4b", 0, 0.5, 0.25], ["S", "4c", 0, 0, 0], ["S", "16l", 0.1484, 0.6484, 0.3643]], "relaxed_in": "r²SCAN", "starting_structure": "a calculated one from the Materials Project"}, "ground_state": {"method": "r²SCAN", "program": "our DFT code", "energy_above_hull_meV_per_atom": 17, "magnetic_order_without_4f_moments": "antiferromagnetic"}, "notes_on_the_results": {"notes": ["In 10²¹ V/m², Vzz comes out as +3.1 (asymmetry 0.71) at Nd. That isn't given as a value, since the 4f electrons are frozen as a round shell, which leaves out their own gradient.", "By Löwdin's projections, S1's p orbital along the axis of Vzz holds 1.67 electrons, and the two across it 1.57 each on average; S2's p orbital along the axis of Vzz holds 1.58 electrons, and the two across it 1.62 each on average. These counts move charge from anions to cations, so they compare only between sites with like neighbours, and to about 0.03 electron. In our tests an imbalance of under 0.2 electron followed the gradient poorly.", "The remaining notes are on the crystal's structure and ground state.", "Calculated moments can open a gap as narrow as this crystal's in one that is really a metal, as r²SCAN's do in TaSe₂, though a real gap may also be wider."]}, "run_times": {"this_property": ["Our DFT code, r²SCAN single point with electric field gradients (36 atoms, 128 k-points, spin-polarised): 79 s on 16 vCPUs (AMD EPYC).", "Our DFT code, r²SCAN single point (36 atoms, 128 k-points, spin-polarised): 95 s on 16 vCPUs (AMD EPYC).", "Together these used 46 vCPU-minutes."]}}